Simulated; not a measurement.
{"formula": "NaSb", "space_group": "P2_1/c", "property": "relaxed structure and ground state", "method": {"name": "r²SCAN0", "program": "dft", "in_general": "The crystal is relaxed with density functional theory in a plane-wave PAW code, using r²SCAN0, a hybrid of r²SCAN with a quarter of exact exchange, with spin. DFT starts from a learned potential's guess (PET-MAD or PET-OMat) where that lies near the starting structure, and from the starting structure too where the guess goes far. A few collinear magnetic orders are tried wherever a moment survives, and the relaxation keeps the starting symmetry unless such an order lowers it. All this is at 0 K, for perfectly ordered crystals, without zero-point energy, spin–orbit coupling, a Hubbard U or long-range dispersion forces. Here r²SCAN relaxes each crystal first and searches its magnetic orders. r²SCAN0 then relaxes it again on a coarser k-mesh, and its energy is corrected to the usual mesh by the change that r²SCAN shows between the two. In HSE06, where we tested it, that leaves an error of about 2 meV per atom in an insulator, and up to 20 in a metal. Where both functionals give a crystal no moments and a gap of over 0.15 eV, and r²SCAN shows that the coarser mesh displaces its structure, that is corrected in the same way.", "caveats": ["Here k is in the reciprocal axes of the conventional cell. r²SCAN0 is meant for wide gaps. In our tests, those that it put under 5 eV were 0.8 eV too wide on average."]}, "values": {"volume_Å3_per_atom": 29.5, "density_g_per_cm3": 4.07, "formation_energy_eV_per_atom": -0.497, "band_gap_eV": 1.73, "least_direct_gap_eV": 1.89, "magnetic_order": "none"}, "structure": {"cell": {"a": 6.786, "b": 6.298, "c": 12.45, "beta": 117.49}, "sites": [["Na", "4e", 0.2287, 0.1038, 0.3262], ["Na", "4e", 0.234, 0.6614, 0.5385], ["Sb", "4e", 0.2942, 0.1605, 0.6059], ["Sb", "4e", 0.3076, 0.6016, 0.2944]], "relaxed_in": "r²SCAN0", "starting_structure": "a measured one from the Crystallography Open Database", "before_relaxation": {"space_group": "P2_1/c", "cell": {"a": 6.8, "b": 6.34, "c": 12.48, "beta": 117.6}, "sites": [["Na", "4e", 0.2108, 0.1108, 0.3251], ["Na", "4e", 0.2179, 0.6725, 0.5409], ["Sb", "4e", 0.2932, 0.1599, 0.6051], ["Sb", "4e", 0.3076, 0.6006, 0.2954]]}}, "measured": ["Measured at an unlisted temperature: a = 6.800 Å, b = 6.340 Å, c = 12.480 Å and β = 117.60° (Wyckoff, Crystal Structures, volume 1, 1963; COD 9008950). The relaxed volume is 1.0% smaller. In the measured cell, the relaxed fractional coordinates put every atom within 0.15 Å of its measured place."], "notes_on_the_results": {"notes": ["Relaxed NaSb: space group P2_1/c, 16 atoms in the primitive cell, 29.50 Å³ per atom, 4.07 g/cm³", "Neighbours: Na1 has 6 Sb at 3.23 to 3.38 Å and 3 Na (1 at 3.56, 1 at 3.83 and 1 at 3.97 Å). Na2 has 6 Sb at 3.23 to 3.37 Å and 4 Na at 3.51 to 3.97 Å. Sb1 has 2 Sb at 2.83 and 2.84 Å (107° apart) and 6 Na at 3.23 to 3.38 Å. Sb2 has 2 Sb at 2.83 and 2.84 Å (109° apart) and 6 Na at 3.23 to 3.34 Å.", "DFT ends in this structure both from the starting structure and from a learned potential's guess. Those two relaxations were in r²SCAN, from whose result r²SCAN0 went on.", "Formation energy: −0.497 eV per atom, from bcc Na (space group Im-3m) and rhombohedral Sb (space group R-3m).", "Magnetism: no moments.", "r²SCAN had relaxed the crystal to 29.83 Å³ per atom.", "Band gap (r²SCAN0): 1.73 eV, indirect, from a point near k = (0.5, 0.38, −0.02) to a point near k = (0.26, 0, −0.06). The least direct gap is 1.89 eV, at a point near k = (0.25, 0, 0.03). On this structure r²SCAN's gap is 0.73 eV, and its least direct gap is 0.89 eV. Here k is in the reciprocal axes of the conventional cell. r²SCAN0 is meant for wide gaps. In our tests, those that it put under 5 eV were 0.8 eV too wide on average."]}, "run_times": {"this_calculation": ["r²SCAN single point, 3 runs (16 atoms): from 20 s (18 k-points) to 31 s (24 k-points, spin-polarised) on 4 vCPUs, summing to 78 s.", "r²SCAN single point, 2 runs (16 atoms): 10 s (90 k-points) and 11 s (96 k-points) on 16 vCPUs (Intel Xeon).", "r²SCAN relaxation, 2 runs (16 atoms): 7 s (18 k-points, 4 steps) and 13 s (48 k-points, 5 steps) on 16 vCPUs (Intel Xeon).", "r²SCAN0 relaxation (16 atoms, 18 k-points, 6 steps): 2.2 min on 16 vCPUs (Intel Xeon).", "r²SCAN single point with band energies, 3 runs (16 atoms, 48 k-points): from 11 s (bands at 119 k-points) to 14 s (bands at 50 k-points) on 16 vCPUs, summing to 37 s.", "r²SCAN single point with band energies (16 atoms, 48 k-points, bands at 10 k-points): 21 s on 4 vCPUs (AMD EPYC).", "r²SCAN0 single point (16 atoms, 36 k-points): 15 s on 32 vCPUs (AMD EPYC).", "r²SCAN0 single point with band energies (16 atoms, 36 k-points, bands at 4 k-points): 27 s on 32 vCPUs (AMD EPYC).", "Together these used 85 vCPU-minutes."]}}